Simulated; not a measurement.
{"formula": "La2Ni2Zn15", "space_group": "R-3m", "property": "orbital make-up of the electronic states", "method": {"name": "r²SCAN, with Löwdin's projections of the states", "program": "our DFT code", "known_error": "In our tests on 61 crystals, our DFT code and VASP agreed within 0.05 eV on a centre and 1 point on a share nine times in ten, but another choice of orbitals often changes a share by 10 to 60% of itself, and typically moves a centre by 0.1 eV, or by 0.3 for an early metal's d and 0.7 for a metal's p."}, "notes": ["Our DFT code projects the states on free atoms' orbitals, made orthogonal by Löwdin's method, and our own script averages over energy, so counts and shares are approximate.", "A shell's centre is the mean energy of the middle 80% of its filled states, over all its element's atoms, and its marks are the means around their 10% and 90% points. Its count includes its share of the bonds, so a formally empty shell has one too.", "In our tests against measurement (in arXiv:1505.05245 and arXiv:2007.11150), r²SCAN put the d states of Zn and Cd 1.6 to 3.2 eV too high.", "Energies are from the Fermi level, and states are counted down to −12 eV, or −17 for La 5d and Zn 3d. A shell may have gaps between its marks, so its centre is a mean and needn't be a level. Weight in a distant band can pull a mark far out, and the centre too.", "Densities of states are of both spins, and are converged to about 5%, except beside narrow peaks and in dips. Those at the Fermi level are averaged over about 0.1 eV, so beside a steep edge they take in its tail.", "The d shell of La is wide enough to take in part of the neighbours' states, so its weight in the filled states and at the Fermi level can be too high.", "The f shell of La is empty in the free atom, so its count is mixed in from other states, and its weight in the filled states and at the Fermi level depends much on the projection."], "caution": "Some of these results are doubtful; see the notes after them.", "values": {"filled_shells": {"La 5d": {"electrons_per_atom": 3.2, "centre_eV": -2.02, "lower_mark_eV": -6.5, "upper_mark_eV": -0.3}, "La 4f": {"electrons_per_atom": 0.2, "centre_eV": -1.57, "lower_mark_eV": -5.9, "upper_mark_eV": -0.2}, "Ni 3d": {"electrons_per_atom": 9.0, "centre_eV": -1.41, "lower_mark_eV": -2.4, "upper_mark_eV": -0.6}, "Zn 3d": {"electrons_per_atom": 10.0, "centre_eV": -7.57, "lower_mark_eV": -8.3, "upper_mark_eV": -7.0}}, "states_at_the_fermi_level_per_eV_per_atom": 0.42, "mean_states_per_eV_per_atom_in_ranges_from_the_fermi_level": {"−1.5 to 0 eV": 0.68, "−0.3 to 0 eV": 0.42, "0 to 0.3 eV": 0.4, "0 to 1.5 eV": 0.27}, "shares_at_the_fermi_level_percent": {"La 5d": 28, "Ni 3d": 19, "La 4f": 2, "Zn 3d": 2, "the rest": 49}, "states_at_the_fermi_level_per_eV_per_atom_of_its_element": {"La 5d": 1.11, "La 4f": 0.094, "Ni 3d": 0.74, "Zn 3d": 0.009}}, "structure": {"cell": {"a": 8.93, "c": 13.062}, "sites": [["La", "6c", 0, 0, 0.3364], ["Ni", "6c", 0, 0, 0.1018], ["Zn", "9d", 0.5, 0, 0.5], ["Zn", "18f", 0.2774, 0, 0], ["Zn", "18h", 0.1651, 0.8349, 0.1784]], "relaxed_in": "r²SCAN", "starting_structure": "a calculated one from the Alexandria database"}, "ground_state": {"method": "r²SCAN", "program": "our DFT code", "energy_above_hull_meV_per_atom": 49, "magnetic_order": "none"}, "notes_on_the_results": {"notes": ["Within 1.5 eV of the Fermi level the density of states, per eV and atom and averaged over about 0.1 eV, is highest (1.04) at the lower end of that range. Within 1.5 eV of the Fermi level it is lowest (0.21) at +0.85 eV.", "The rest of the states lies in shells that aren't named, such as most elements' outer s, or in no orbital, as between the atoms. At the Fermi level it is so large that the named shells are a poor description. Most metals' empty p shells aren't projected on, so their neighbours' counts and shares take in part of that weight."]}, "run_times": {"this_property": ["Our DFT code, r²SCAN single point with density of states (19 atoms, 6×6×6 k-mesh, 10×10×10 k-mesh for the density of states): 41 s on 16 vCPUs (AMD EPYC)."]}}